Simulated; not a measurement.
{"formula": "LiCl·H2O", "space_group": "Cmcm", "property": "doping limits", "method": {"name": "r²SCAN supercells of the charged native defects, at one k-point, corrected for their size, and set against HSE06's band edges", "program": "VASP 6.6.1, with our DFT code for the band edges and the permittivity, and pydefect 0.10.1 for the correction", "known_error": "Where two crystals' limits differed by 0.75 eV or more, the one with the lower value had reached the higher measured carrier density in 26 of 26 p-type pairs, mostly against three oxides, and 36 of 47 n-type ones, and in wide gaps the limits can be too hopeful by 0.7 eV or more."}, "notes": ["The limits are from vacancies of Li, O, H and Cl; interstitial Li, O, H and Cl; the antisites O on Li, O on H, Cl on O, Cl on Li, Cl on H, Li on O, Li on Cl, H on O and O on Cl. Net charges are in brackets, with any spin. With its electrons paired, each is taken at its usual charges, or, if it has none, at growing charges of both signs, up to one that is too great for it, and beyond 4 only as far as its ions' full charges lead. Unpaired electrons are tried where one of those states has a level for them. A listed state needn't be the defect's stable one anywhere in the gap, and at a high charge may include carriers that the host traps beside it. The supercell has 80 atoms, and its images lie 10.7 Å apart. There, at one mean-value k-point, away from Γ, VASP relaxed 98 defect structures with PBEsol, and then, with r²SCAN, each defect's best at each charge that it held. A relaxation stops, often at its first step in the second functional, once it is predicted to gain under 4 meV more in the first or 8 meV in the second, and that gain is counted. One that runs out of steps may have up to 50 meV left. The size correction (after Kumagai and Oba) uses a static permittivity of 8.6 to 9.5 by axis.", "A limit is the Fermi level at which the first of these native defects costs nothing, and says nothing of whether a dopant dissolves or is shallow. The growth may be as rich in Cl as the element is at 0 K, and isn't limited by the hot gas.", "The remaining notes are on the crystal's structure and ground state.", "The gap in r²SCAN is typically 20 to 30% too narrow, by our tests."], "caution": "Some of these results are doubtful; see the notes after them.", "structure": {"cell": {"a": 7.592, "b": 7.681, "c": 7.591}, "sites": [["Li", "4a", 0, 0, 0], ["Li", "4c", 0, 0.3197, 0.25], ["O", "8f", 0, 0.2652, 0.507], ["H", "16h", 0.1004, 0.3147, 0.5705], ["Cl", "8g", 0.2389, 0.0248, 0.25]], "relaxed_in": "r²SCAN", "starting_structure": "a measured one from the Crystallography Open Database"}, "values": {"host_band_gap_eV": 6.94, "p_type_limit_above_valence_band_eV": 0.98, "n_type_limit_below_conduction_band_eV": 2.8, "growth_for_these_limits": "the best for each doping", "are_only_lower_bounds": true}, "ground_state": {"method": "r²SCAN", "program": "our DFT code", "energy_above_hull_meV_per_atom": 0, "magnetic_order": "none"}, "notes_on_the_results": {"notes": ["Aligned by the mean electrostatic potential, HSE06's valence-band top lies 0.59 eV below r²SCAN's, and its conduction-band bottom 0.20 eV above r²SCAN's, whose gap is 6.15 eV with the supercell's settings. The chemical potentials are bounded by the crystal's competing phases, calculated in our DFT code with r²SCAN at 0 K, and by H₂ and O₂ at 1000 K and 1 bar, with free energies from CODATA and the NIST-JANAF tables. Any lower form of its own formula is ignored.", "p-type limit: 0.98 eV, counted from the valence-band top into the gap. With the Fermi level there, interstitial Li (+) costs nothing. This is in the growth that favours p-type doping most, with chemical potentials, counted from the elements at 0 K, of −3.80 eV for Li, −1.10 eV for O, −1.07 eV for H and −0.35 eV for Cl, in equilibrium with O₂ gas at 1000 K and 1 bar, solid LiCl from the Materials Project and solid (H₃O)Cl from the Materials Project.", "In that growth, with the Fermi level at the valence-band top, the formation energies, in the order in which the donors would pin it, are −0.98 eV for interstitial Li (+), −0.96 eV for the Cl vacancy (+), −1.79 eV for Li on Cl (2+), −0.84 eV for interstitial H (+), −1.45 eV for the O vacancy (2+), −1.73 eV for Li on O (3+), −0.45 eV for Cl on O (+), −0.09 eV for interstitial Cl (+), 0.94 eV for Cl on H (2+), 1.97 eV for Cl on Li (3+, spin 1/2), 2.49 eV for O on H (3+), 1.71 eV for O on H (2+, spin 1/2), 1.74 eV for Li on O (2+, spin 1/2), 1.85 eV for Cl on Li (2+), 1.14 eV for Cl on H (+, spin 1/2), 1.45 eV for Li on O (+), 1.56 eV for H on O (+), 3.61 eV for O on Li (2+, spin 1/2), 2.19 eV for O on H (+), 2.21 eV for Cl on Li (+, spin 1/2), 3.10 eV for O on Li (+) and 3.45 eV for Li on Cl (+, spin 1/2). Where a defect costs more at a greater charge, by these energies it never takes that charge with the Fermi level in the gap. For a lower form of O on Li (+), O on Li (3+), a lower form of O on H (3+) and Cl on H (4+) there is only a rough estimate from PBEsol, by which each would pin the Fermi level later. Interstitial Li (+) has 2 O at 2.00 Å, 4 H at 2.20 Å and 2 Cl at 2.32 Å.", "n-type limit: 2.80 eV, counted from the conduction-band bottom into the gap. With the Fermi level there, the Li vacancy (−) costs nothing. This is in the growth that favours n-type doping most, with chemical potentials, counted from the elements at 0 K, of −2.44 eV for Li, −1.81 eV for O, −0.71 eV for H and −1.70 eV for Cl, in equilibrium with H₂ gas at 1000 K and 1 bar, solid LiCl from the Materials Project and solid Li₄(OH)₃Cl from the Materials Project.", "In that growth, with the Fermi level at the conduction-band bottom, the formation energies, in the order in which the acceptors would pin it, are −2.80 eV for the Li vacancy (−), −2.55 eV for the H vacancy (−), −2.29 eV for O on Cl (−), −4.52 eV for interstitial O (2−), −4.15 eV for Cl on H (2−), −5.82 eV for O on H (3−), −3.67 eV for Cl on Li (2−), −3.07 eV for O on H (2−, spin 1/2), −2.63 eV for O on Li (2−, spin 1/2), −0.58 eV for interstitial O (−, spin 1/2), −0.50 eV for interstitial Cl (−), 0.10 eV for interstitial H (−), 0.12 eV for O on H (−), 0.34 eV for Cl on H (−, spin 1/2), 0.50 eV for Cl on Li (−, spin 1/2), 1.43 eV for O on Li (−), 2.43 eV for the Cl vacancy (−) and 2.65 eV for Li on O (−). For O on Li (3−), a lower form of O on H (3−), Cl on Li (4−), Cl on H (4−), a lower form of Li on O (−), Li on O (3−), Li on Cl (2−) and Li on Cl (4−) there is only a rough estimate from PBEsol, by which each would pin the Fermi level later. Around the Li vacancy (−), its 2 nearest O (at first 2.00 Å away) move about 0.15 Å outwards.", "HSE06 often falls short in a gap this wide. DD-RSH-CAM, a hybrid whose exact exchange follows the crystal's screening in r²SCAN, puts the band edges 9.2 eV apart, by our DFT code and without spin–orbit coupling. In oxides that is often 0.5 eV or more too wide. With its edges in place of HSE06's, the same defects would give a p-type limit of 2.51 eV and an n-type limit of 3.58 eV. That can't be trusted across so large a difference, but the limits from HSE06 are probably too hopeful.", "Cl on Li (4+), Li on Cl (4+) and Li on Cl (3+) are left out, since each doesn't hold that charge here, and takes electrons from the valence band or from distant atoms. Whether a defect holds a charge was tested only in PBEsol or r²SCAN, so a state that is left out might be held with the Fermi level between r²SCAN's band edge and HSE06's. One of the runs for O on H (2−, spin 1/2) gave no usable energy, so a cheaper form may have been missed. A hole or an electron in a wide orbital that is made of a band's own states is taken to move with that band's edge from r²SCAN to HSE06. The formation energies above include that change, which is 0.59 eV for O on Li (2+, spin 1/2).", "A self-trapped hole in the perfect crystal, which isn't counted here, costs nothing with the Fermi level 1.30 eV above the valence-band top, so by this method it pins the Fermi level there first."]}, "run_times": {"this_property": ["Our DFT code, r²SCAN single point (20 atoms, 36 k-points): 7 s on 4 vCPUs (AMD EPYC).", "Our DFT code, HSE06 single point with band energies (20 atoms, 32 k-points, bands at 1 k-point): 22 s on 16 vCPUs (AMD EPYC).", "Our DFT code, r²SCAN single point with band energies (20 atoms, 108 k-points, bands at 4 k-points): 10 s on 4 vCPUs (AMD EPYC).", "Our DFT code, r²SCAN DFPT Γ-point phonons, permittivity and Born charges with their ground state (20 atoms, 36 k-points, further k-points of its own for the field's response): 22 s on 16 vCPUs (AMD EPYC).", "pydefect, finite-size charge corrections, 137 runs: 2 to 4 s each on 4 vCPUs, summing to 5.4 min.", "Our DFT code, r²SCAN DFPT permittivity and Born charges with their ground state (20 atoms, 36 k-points, further k-points of its own for the field's response): 9 s on 16 vCPUs (AMD EPYC).", "Our DFT code, RPA@r²SCAN dielectric matrix at one q-point with its ground state (20 atoms, 2 k-points, 923 empty bands, 150 eV screening cutoff): 11 s on 16 vCPUs (AMD EPYC).", "Our DFT code, DD-RSH-CAM single point (20 atoms, 32 k-points): 25 s on 16 vCPUs (AMD EPYC).", "Our DFT code, DD-RSH-CAM's screened stand-in single point with band energies (20 atoms, 32 k-points, bands at 1 k-point): 33 s on 16 vCPUs (AMD EPYC).", "Its runs, timed or not, include those on the perfect crystal, and any on an element, but not those behind its hull of competing phases."]}}